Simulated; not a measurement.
{"formula": "SnS", "space_group": "Fm-3m", "property": "Mössbauer parameters", "of": {"nucleus": "119Sn"}, "method": {"name": "r²SCAN", "program": "dft", "known_error": "In our tests its isomer shifts missed 27 measured ones by 0.12 mm/s on average, and its splittings were typically a quarter off, and too large for tin(II)."}, "notes": ["The parameters are for atoms at rest.", "The isomer shift is against CaSnO₃ or SnO₂, from the density at the nucleus by a straight line that is fitted to measured shifts. How well it ranks similar crystals hasn't been tested.", "The values leave out spin–orbit coupling.", "The remaining notes are on the crystal's structure and ground state.", "The ground state's two gaps alone don't show whether spin–orbit coupling has inverted the bands."], "caution": "The crystal's structure or ground state is in some doubt; see the notes after the results.", "structure": {"cell": {"a": 5.811}, "sites": [["Sn", "4a", 0, 0, 0], ["S", "4b", 0.5, 0.5, 0.5]], "relaxed_in": "r²SCAN", "starting_structure": "a calculated one from the Materials Project"}, "values": {"sites": {"Sn": {"isomer_shift_mm_per_s": 3.83, "quadrupole_splitting_mm_per_s": 0}}}, "ground_state": {"method": "r²SCAN", "program": "dft", "energy_above_hull_meV_per_atom": 96, "magnetic_order": "none"}, "notes_on_the_results": {"notes": ["By Löwdin's projections, Sn's valence shell holds 1.89 s and 1.65 p electrons. These counts move charge from anions to cations, so they compare only between sites with like neighbours, and to about 0.03 electron. In a few test crystals an s electron was worth about +3.6 mm/s of shift, and a p electron −0.4.", "The remaining notes are on the crystal's structure and ground state.", "The crystal lies 96 meV per atom above another structure of this formula, a measured one (COD 8104281) in space group Pnma.", "The ground state's bands, in r²SCAN, touch or overlap only slightly, and that functional can close a real gap."]}, "run_times": {"this_property": ["r²SCAN single point with electric field gradients (2 atoms, 9×9×9 k-mesh): 1 s on 4 vCPUs (AMD EPYC).", "r²SCAN single point (2 atoms, 9×9×9 k-mesh): 1 s on 4 vCPUs (AMD EPYC).", "Together these used 8 vCPU-seconds."]}}